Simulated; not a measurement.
{"formula": "LaFeGe2", "space_group": "P-1", "property": "magnetic ground state among collinear orders", "method": {"name": "r²SCAN", "program": "dft", "known_error": "On metals of V to Ni other than oxides and halides in our tests, it told rightly whether a magnet has a net moment or is an antiferromagnet in 82 of 96, made strong magnets' net moments 14% too large on average, and gave moments to 13 of 22 that have no magnetic order. Its competing phases and elements may have used any of our builds. Put on one zero, their energies agreed within 0.13 meV per atom in nine of ten, but about one magnetic run in fifty ended in another state."}, "notes": ["The moments are spins alone, and a site's is that within a sphere whose radius is about 0.4 of its atom's shortest bond.", "r²SCAN puts the magnetic metals Cr, Fe and Co too low in energy beside many of their compounds, so one that has been made can seem unstable, most of all where that element is among its competing phases.", "Plain r²SCAN's moments in the antiferromagnetic metals that we tested were about right where the measured ones are large, but 1 to 2 μB too high where those are about 2 μB or less. Plain r²SCAN also gives moments, small or large, to many metals that have no magnetic order."], "caution": "Some of these results are doubtful; see the notes after them.", "values": {"magnetic_order": "antiferromagnetic", "kind_of_order_is_decided_in_this_method": true, "net_moment_μB_per_formula_unit": 0.0, "site_moments_μB": {"Fe": [2.41, -2.41]}, "list_of_orders_from_another_structure_or_filling": [{"order": "spins opposed in half of the Fe–Fe pairs at 3.73 Å, all at 4.41 Å, none at 4.47 Å and half at 6.64 Å", "energy_meV_per_magnetic_atom": -27}, {"order": "the ground state's order (spins opposed in half of the Fe–Fe pairs at 3.73 Å, all at 4.41 Å, all at 4.47 Å and half at 6.64 Å)", "energy_meV_per_magnetic_atom": -2.3}, {"order": "parallel spins", "energy_meV_per_magnetic_atom": 0}, {"order": "spins opposed in half of the Fe–Fe pairs at 3.73 Å, none at 4.41 Å, all at 4.47 Å and all at 6.64 Å", "energy_meV_per_magnetic_atom": 3.1}, {"order": "spins opposed in all of the Fe–Fe pairs at 3.73 Å, none at 4.41 Å, none at 4.47 Å and none at 6.64 Å", "energy_meV_per_magnetic_atom": 16.2}]}, "structure": {"cell": {"a": 4.325, "b": 4.47, "c": 8.644, "alpha": 104.26, "beta": 90.07, "gamma": 90.22}, "sites": [["La", "2i", 0.2481, 0.1146, 0.2102], ["Fe", "2i", 0.223, 0.361, 0.6245], ["Ge", "2i", 0.2462, 0.4506, 0.9091], ["Ge", "2i", 0.27, 0.786, 0.5003]], "relaxed_in": "r²SCAN", "starting_structure": "a guess, made by putting other elements into another crystal's structure, and relaxing or resizing it with learned potentials"}, "ground_state": {"method": "r²SCAN", "program": "dft", "energy_above_hull_meV_per_atom": 45}, "notes_on_the_results": {"notes": ["By their coarse meshes of k-points, the list's energies can be several meV off.", "The runs in the list of orders had another structure, spin state or filling of the orbitals than the ground state, so their energies don't measure the coupling of its spins.", "The crystal's relaxation began in space group Cmcm with 8 atoms in the primitive cell, and didn't keep that symmetry.", "Spins are parallel out to 3.35 Å, and opposed in all of the Fe–Fe pairs at 3.64 Å and in all at 3.91 Å. The spins form alternating (110) layers, 3.1 Å apart.", "This is the lowest state found from nine collinear starts. The list's distances and energies, per Fe, are from rougher runs with fewer k-points, on the structure to which parallel spins first relaxed. With the two compared states relaxed and with the full k-points, this state lies 69 meV per Fe below parallel spins. The order that is lowest in the list was relaxed too, and ended clearly higher. The list leaves out further states, from +15.0 up.", "This order ends lower than in the list, after a relaxation that strains the crystal by up to 2.1% and shifts atoms by up to 0.25 Å.", "Parallel spins gain 46 meV per Fe by a distortion that changes the crystal's symmetry, to which an opposed order led, and the comparison allows for that."]}}